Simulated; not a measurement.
{"material": "amorphous Mo₅₁Y₂₀Zr₁₇Al₁₂", "nominal_atomic_percent": {"Al": 12.0, "Mo": 51.0, "Y": 20.0, "Zr": 17.0}, "how_its_cells_were_made": "The learned potential PET-MAD-S 1.6 cooled 6 melts of about 100 atoms (starting temperature 2400 to 2700 K) at 26 to 30 K/ps, with its pressure corrected to DFT's, to 45% of their starting temperature, and then to 300 K in a few ps. VASP, in r²SCAN at one k-point, without spin, then relaxed each glass's atoms and volume at 0 K. So fast a quench leaves more disorder than a real glass has, and the composition may really crystallise or unmix.", "cell": "Number 6 of 6. One cell's values scatter about the glass's.", "atoms_in_the_cell": {"Al": 12, "Mo": 51, "Y": 20, "Zr": 17}, "structure": {"method": "A learned potential's quench, relaxed in r²SCAN by VASP.", "cubic_cell_side_angstrom": 12.63, "positions_angstrom": {"Al": [[2.87, 7.78, 3.27], [0.9, 4.86, 10.21], [2.21, 0.33, 3.07], [10.07, 11.27, 2.68], [10.68, 12.32, 7.2], [1.74, 2.95, 5.16], [6.29, 3.5, 9.73], [3.04, 3.55, 12.41], [10.54, 8.08, 5.82], [7.56, 7.23, 0.7], [5.71, 4.92, 4.97], [7.3, 11.44, 4.24]], "Mo": [[4.4, 2.56, 4.86], [11.56, 6.91, 3.25], [2.23, 8.89, 10.16], [9.71, 10.61, 5.37], [9.78, 7.26, 10.27], [8.01, 11.64, 7.09], [10.66, 2.88, 0.57], [7.81, 5.22, 2.5], [11.48, 1.3, 9.07], [9.18, 7.0, 7.91], [12.21, 10.15, 6.59], [0.96, 5.12, 6.6], [10.97, 4.98, 11.1], [4.45, 7.74, 10.35], [6.01, 8.82, 11.95], [0.08, 11.92, 1.81], [3.04, 1.01, 0.73], [11.42, 5.62, 5.81], [0.59, 1.7, 0.76], [0.82, 7.56, 1.54], [3.68, 4.27, 6.8], [10.55, 1.31, 2.53], [3.63, 4.08, 9.55], [1.5, 10.11, 2.76], [5.99, 0.43, 6.18], [7.26, 6.89, 10.7], [9.94, 9.68, 8.06], [7.38, 11.77, 11.3], [6.64, 0.13, 9.22], [2.69, 11.4, 8.95], [2.58, 6.22, 11.68], [3.33, 11.16, 1.22], [10.86, 9.42, 10.73], [8.44, 5.02, 9.28], [5.05, 11.34, 7.54], [4.32, 8.87, 7.75], [11.8, 9.6, 3.89], [7.97, 3.01, 1.47], [0.67, 5.13, 3.68], [9.33, 11.74, 9.56], [3.91, 7.18, 5.88], [12.05, 2.73, 10.97], [3.17, 5.18, 4.24], [2.65, 3.01, 2.58], [0.36, 7.57, 11.53], [2.95, 5.66, 1.62], [5.87, 3.13, 7.08], [0.08, 2.54, 3.0], [0.78, 0.12, 7.84], [2.07, 9.77, 7.29], [9.4, 0.32, 4.77]], "Y": [[12.39, 12.39, 4.68], [5.94, 6.12, 7.94], [7.05, 8.79, 5.98], [12.27, 7.52, 8.48], [8.98, 8.33, 3.11], [5.58, 7.08, 2.9], [1.01, 7.75, 5.39], [5.18, 0.61, 2.79], [8.59, 1.98, 7.59], [4.19, 10.19, 4.59], [7.16, 9.45, 9.23], [6.28, 10.36, 1.55], [8.92, 2.01, 10.78], [11.42, 2.62, 5.82], [8.64, 5.37, 5.64], [1.82, 1.14, 10.69], [7.59, 2.42, 4.29], [2.83, 0.24, 6.02], [11.02, 12.4, 12.06], [5.64, 1.66, 12.03]], "Zr": [[5.19, 3.81, 2.18], [10.39, 4.36, 2.9], [5.24, 5.51, 12.14], [2.69, 6.54, 8.5], [4.27, 1.51, 8.62], [1.33, 10.71, 12.18], [1.33, 2.9, 8.12], [8.29, 0.4, 1.29], [4.47, 11.04, 10.95], [8.25, 4.73, 12.17], [10.97, 4.37, 8.49], [10.51, 6.68, 0.51], [12.49, 10.86, 9.35], [8.77, 9.7, 12.27], [3.36, 8.49, 0.48], [11.53, 9.44, 1.03], [0.39, 4.66, 0.76]]}}, "density": {"method": "The volume that VASP's r²SCAN gave after the learned potential's quench.", "known_error": "Against 31 measured amorphous metals it was 3% high on average, and its root-mean-square error in a change was 9%.", "g_per_cm3": 7.04}, "resistivity": {"method": "Calculated by the Kubo–Greenwood formula, in r²SCAN without spin, by our plane-wave PAW DFT code, at 500 eV on a shifted 3×3×3 mesh. The formula's delta function is broadened to a half-width of 0.1 eV at 1/e of its height. The conductivity is averaged over the axes. The structure is VASP's relaxed one, with no thermal motion, so the temperature enters only by the Fermi function. Spin–orbit coupling, localisation beyond the cell, and a real sample's impurities, voids and surfaces are left out.", "known_error": "It narrowly missed our bar on 93 measured amorphous metals with under 40% of Mn, Fe and Co. It was about 10% low on average, and the root-mean-square error of the logarithm was 26% (32% among films), against 53% for one constant. By a split made afterwards, the 71 that are based on transition metals give 21% against 28%, with 83% of clearly different pairs in the right order, where our bar is 85%. All ten that measure over 300 µΩ cm came out at 0.4 to 0.7 of that. Only one of the 93 held nitrogen, and none was a boride or phosphide of an early transition metal.", "at_300_k_microohm_cm": 157.0, "at_other_broadenings_microohm_cm": {"0.05 eV": 165.0, "0.2 eV": 158.0, "0.4 eV": 154.0}, "notes_on_the_results": {"cautions": ["Among the checked alloys that were calculated at 100 to 200 µΩ cm, one constant did as well as this method (22%), so a small difference from another such alloy may not be real."]}}, "density_of_states": {"method": "Our sums over the same levels, in r²SCAN without spin, by our plane-wave PAW DFT code, each broadened by exp(−x²/s²) with s = 0.15 eV, and counting both spins.", "known_error": "It wasn't checked against measurements. A measured Sommerfeld coefficient is larger than the bare one, by the electrons' coupling to vibrations and spins.", "at_the_fermi_level_per_ev_and_atom": 0.84}, "run_times": ["r²SCAN ground state and Kubo–Greenwood sums in our DFT code (100 atoms): 352 s on 16 vCPUs (AMD EPYC)."]}